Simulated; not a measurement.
{"material": "amorphous BaO on SiGe", "family": "amorphous insulators on silicon, germanium and other cubic channels", "design": {"channel": "SiGe", "host": "Ba", "guest": null, "share": 0.1, "nitrogen": 0}, "what": "one periodic stack of amorphous BaO and SiGe(001), with two interfaces", "formula": "Ba51Ge44O67Si44", "method": "A stack is periodic, with two abrupt interfaces on SiGe(001), and has no native oxide, interlayer, hydrogen or fixed charge. The insulator has just enough extra anions to take the electrons of the faces' cut bonds. The channel is an unstrained, ordered cell of eight atoms, and not a random alloy. The insulator was melted and quenched between the faces by the learned potential PET-MAD, with every mass set to 25 u, under restraints that keep the channel whole, its back bonds free of anions, the anions apart and the film unpolarised. Then r²SCAN relaxed it for up to about eight steps at one k-point, with the channel's inner planes held, and lined up the two sides by the potentials at their atoms. The insulator's edges are medians over 6 cells of the glass alone, which PET-MAD quenched and r²SCAN relaxed. They are from PBE0 with 1/ε∞ of exact exchange, in one snapshot of PET-MAD's zero-point and 300 K vibrations. The channel's edges are HSE06's at r²SCAN's lattice, with the valence edge raised as spin–orbit coupling raises r²SCAN's. The code is our DFT code, but for the channel's lattice and spin–orbit shift and the glass's ε∞, which are VASP's.", "check_against_measurements": {"summary": "This method failed its check, against internal photoemission from one group on 12 channels and photoemission from seven groups on silicon. Between channels, a change in the insulator's conduction edge over the channel's valence edge was 0.68 eV off (root mean square), where 0.5 was allowed and predicting no change gives 0.70. A change of insulator was 0.69 eV off for electrons, against 0.64, and 0.87 for holes, against 0.92. Without silica, both were about twice as far off as predicting no change. Against internal photoemission, the conduction edges of insulators other than silica lay 0.5 eV too low on silicon, on average, and 0.5 eV too high on germanium. Barriers for holes were 0.7 eV too high on average, and Al₂O₃'s and HfO₂'s on silicon 0.9 to 2.3 eV too high. Nine of the alloy channels weren't compared, SiGe among them. The channel's gap, which the barrier for electrons subtracts, is unchecked, as are the density, the permittivity and the bonds.", "properties": {}}, "caveats": ["The potential feels no long-range field, and it sets where the ions near the interface end up, and so the interface's dipole. Melting eight pairs again in r²SCAN moved their mean barriers by up to 0.7 eV, and the standard errors leave that out.", "A stack has a gap if r²SCAN gives it over 0.3 eV at its one k-point. The others are averaged in, and the mean is unsound if they are the majority.", "By our own rule, a cell is partly crystallised if its cations' strongest Bragg peak is over half a perfect crystal's. Glassy ones have 0.15 to 0.4 of it, and some lie between.", "The hybrid's gaps of these glasses can miss those of real films by about 2 eV either way. Silica's is 9.9 eV against a measured 8.9 (Afanas'ev and Stesmans, 2000)."], "this_stack": {"electron_barrier_ev": 0.821, "hole_barrier_ev": 1.995, "r2scan_gap_at_one_k_point_ev": 0.739}, "mean_of_all_stacks": {"electron_barrier_ev": 0.927, "hole_barrier_ev": 1.889, "percent_with_a_gap": 80.0}, "partly_crystallised": false, "strongest_bragg_peak_of_the_cations": 0.294, "mean_atom_of_the_channel_faces": {"bonds_to_insulator_anions": 2.062, "bonds_to_insulator_cations": 0.0, "bonds_along_the_face": 0.0, "share_with_under_four_bonds": 0.0}, "largest_force_left_ev_angstrom": 0.175, "quench_ps": 13.8, "structure_from_learned_potential": {"lattice_angstrom": [[11.106, 0.0, 0.0], [0.0, 11.106, 0.0], [0.0, 0.0, 39.198]], "sites_fractional": [["Si", 0.0174, 0.0053, 0.3532], ["Ge", 0.2366, 0.2314, 0.3518], ["Si", 0.0274, 0.5087, 0.3535], ["Ge", 0.2216, 0.7355, 0.352], ["Si", 0.5197, 0.015, 0.3584], ["Ge", 0.7234, 0.2364, 0.3556], ["Si", 0.5167, 0.512, 0.3553], ["Ge", 0.7384, 0.7237, 0.3542], ["Si", 0.124, 0.3728, 0.317], ["Ge", 0.3849, 0.1167, 0.3197], ["Si", 0.1124, 0.8701, 0.316], ["Ge", 0.3808, 0.6259, 0.3203], ["Si", 0.6139, 0.3728, 0.3188], ["Ge", 0.8755, 0.1233, 0.3209], ["Si", 0.6201, 0.8732, 0.3218], ["Ge", 0.882, 0.6142, 0.3191], ["Si", 0.9988, 0.2475, 0.2836], ["Ge", 0.2473, 0.9979, 0.2838], ["Si", 0.9956, 0.7439, 0.2823], ["Ge", 0.251, 0.5016, 0.2837], ["Si", 0.4993, 0.2468, 0.2833], ["Ge", 0.7456, 0.9981, 0.285], ["Si", 0.5024, 0.7514, 0.2843], ["Ge", 0.7453, 0.4959, 0.2839], ["Si", 0.1223, 0.125, 0.2479], ["Ge", 0.3778, 0.375, 0.2479], ["Si", 0.1223, 0.625, 0.2479], ["Ge", 0.3778, 0.875, 0.2479], ["Si", 0.6223, 0.125, 0.2479], ["Ge", 0.8778, 0.375, 0.2479], ["Si", 0.6223, 0.625, 0.2479], ["Ge", 0.8778, 0.875, 0.2479], ["Si", 0.0027, 0.0, 0.2125], ["Ge", 0.2472, 0.25, 0.2125], ["Si", 0.0027, 0.5, 0.2125], ["Ge", 0.2472, 0.75, 0.2125], ["Si", 0.5027, 0.0, 0.2125], ["Ge", 0.7472, 0.25, 0.2125], ["Si", 0.5027, 0.5, 0.2125], ["Ge", 0.7472, 0.75, 0.2125], ["Si", 0.1223, 0.375, 0.1771], ["Ge", 0.3778, 0.125, 0.1771], ["Si", 0.1223, 0.875, 0.1771], ["Ge", 0.3778, 0.625, 0.1771], ["Si", 0.6223, 0.375, 0.1771], ["Ge", 0.8778, 0.125, 0.1771], ["Si", 0.6223, 0.875, 0.1771], ["Ge", 0.8778, 0.625, 0.1771], ["Si", 0.0027, 0.25, 0.1417], ["Ge", 0.2472, 0.0, 0.1417], ["Si", 0.0027, 0.75, 0.1417], ["Ge", 0.2472, 0.5, 0.1417], ["Si", 0.5027, 0.25, 0.1417], ["Ge", 0.7472, 0.0, 0.1417], ["Si", 0.5027, 0.75, 0.1417], ["Ge", 0.7472, 0.5, 0.1417], ["Si", 0.1223, 0.125, 0.1063], ["Ge", 0.3778, 0.375, 0.1063], ["Si", 0.1223, 0.625, 0.1063], ["Ge", 0.3778, 0.875, 0.1063], ["Si", 0.6223, 0.125, 0.1063], ["Ge", 0.8778, 0.375, 0.1063], ["Si", 0.6223, 0.625, 0.1063], ["Ge", 0.8778, 0.875, 0.1063], ["Si", 0.002, 0.0046, 0.0687], ["Ge", 0.2429, 0.2541, 0.0703], ["Si", 0.0034, 0.5002, 0.0715], ["Ge", 0.2484, 0.7478, 0.0699], ["Si", 0.4993, 0.0045, 0.0711], ["Ge", 0.7515, 0.2466, 0.0697], ["Si", 0.504, 0.5, 0.0695], ["Ge", 0.7465, 0.7494, 0.0705], ["Si", 0.101, 0.3615, 0.0359], ["Ge", 0.3766, 0.1317, 0.0349], ["Si", 0.1218, 0.8752, 0.0344], ["Ge", 0.3784, 0.6216, 0.0329], ["Si", 0.6263, 0.3724, 0.0343], ["Ge", 0.8851, 0.1333, 0.0302], ["Si", 0.6167, 0.8749, 0.0372], ["Ge", 0.8816, 0.6287, 0.036], ["Si", 0.9414, 0.2582, 0.9798], ["Ge", 0.2679, 0.9844, 0.9996], ["Si", 0.0215, 0.731, 1.0], ["Ge", 0.219, 0.5004, 0.0017], ["Si", 0.5228, 0.23, 0.9999], ["Ge", 0.7293, 0.0066, 0.0001], ["Si", 0.4834, 0.7768, 0.0001], ["Ge", 0.772, 0.4866, 0.9997], ["Ba", 0.2385, 0.0096, 0.4175], ["O", 0.0332, 0.5351, 0.6863], ["Ba", 0.2139, 0.4459, 0.5912], ["Ba", 0.9079, 0.7594, 0.5912], ["Ba", 0.5548, 0.3294, 0.8375], ["O", 0.7621, 0.2208, 0.6534], ["Ba", 0.5001, 0.2885, 0.4315], ["Ba", 0.1264, 0.3236, 0.6738], ["Ba", 0.2308, 0.6749, 0.5168], ["O", 0.0566, 0.6288, 0.5606], ["O", 0.4853, 0.2828, 0.9628], ["O", 0.0821, 0.2382, 0.6149], ["O", 0.4607, 0.9673, 0.393], ["O", 0.4218, 0.7934, 0.5436], ["Ba", 0.0367, 0.7519, 0.4373], ["O", 0.9665, 0.7758, 0.9641], ["Ba", 0.8917, 0.5449, 0.5225], ["O", 0.8963, 0.9609, 0.5657], ["O", 0.7892, 0.7457, 0.3961], ["O", 0.8983, 0.3222, 0.5384], ["O", 0.1237, 0.6117, 0.3662], ["O", 0.1261, 0.1064, 0.3588], ["O", 0.9344, 0.64, 0.888], ["O", 0.2369, 0.1267, 0.5339], ["O", 0.7433, 0.2126, 0.8371], ["O", 0.166, 0.6482, 0.8129], ["Ba", 0.4987, 0.6515, 0.5849], ["O", 0.3414, 0.5179, 0.6388], ["Ba", 0.0564, 0.5451, 0.7628], ["O", 0.4541, 0.4679, 0.3897], ["O", 0.4944, 0.0992, 0.8832], ["Ba", 0.7028, 0.8834, 0.5247], ["O", 0.8731, 0.9037, 0.8373], ["Ba", 0.9695, 0.1475, 0.8428], ["O", 0.5778, 0.8129, 0.4664], ["Ba", 0.9989, 0.0041, 0.9512], ["Ba", 0.2652, 0.2358, 0.9342], ["O", 0.7257, 0.5303, 0.9583], ["Ba", 0.8161, 0.4037, 0.6836], ["Ba", 0.2351, 0.0909, 0.5951], ["Ba", 0.428, 0.9043, 0.9174], ["O", 0.979, 0.4449, 0.3872], ["O", 0.5874, 0.1057, 0.5064], ["Ba", 0.4256, 0.4075, 0.7467], ["O", 0.1195, 0.0191, 0.7983], ["Ba", 0.6439, 0.6412, 0.7567], ["O", 0.3088, 0.6016, 0.7388], ["O", 0.1646, 0.2251, 0.8744], ["O", 0.0356, 0.3296, 0.798], ["Ba", 0.4592, 0.7316, 0.4159], ["O", 0.9045, 0.3989, 0.9862], ["O", 0.6125, 0.7854, 0.8768], ["Ba", 0.8796, 0.1882, 0.5918], ["Ba", 0.8452, 0.076, 0.6937], ["Ba", 0.4659, 0.3287, 0.6514], ["O", 0.1904, 0.8891, 0.4709], ["Ba", 0.2328, 0.651, 0.6825], ["O", 0.0854, 0.8095, 0.7263], ["Ba", 0.4886, 0.5138, 0.9562], ["O", 0.257, 0.463, 0.9584], ["O", 0.5399, 0.7338, 0.9643], ["O", 0.3502, 0.2911, 0.8018], ["O", 0.6588, 0.4242, 0.4679], ["O", 0.6618, 0.4308, 0.7291], ["Ba", 0.79, 0.6646, 0.8398], ["Ba", 0.6548, 0.984, 0.8381], ["Ba", 0.4029, 0.9525, 0.5007], ["O", 0.6149, 0.1208, 0.9893], ["O", 0.2449, 0.796, 0.3925], ["Ba", 0.4316, 0.2715, 0.5316], ["O", 0.2332, 0.0168, 0.9563], ["Ba", 0.8063, 0.2944, 0.773], ["O", 0.6002, 0.5357, 0.8153], ["O", 0.8755, 0.8543, 0.4778], ["O", 0.7562, 0.2896, 0.397], ["Ba", 0.5291, 0.5914, 0.4965], ["O", 0.2567, 0.2553, 0.3956], ["O", 0.8647, 0.6647, 0.77], ["O", 0.9816, 0.1718, 0.4679], ["O", 0.3808, 0.5107, 0.5473], ["O", 0.979, 0.9704, 0.3914], ["O", 0.6201, 0.1166, 0.3695], ["Ba", 0.2549, 0.7997, 0.7703], ["Ba", 0.7377, 0.927, 0.4336], ["Ba", 0.9058, 0.7252, 0.7024], ["O", 0.5131, 0.8522, 0.7904], ["Ba", 0.1951, 0.4098, 0.836], ["O", 0.7605, 0.0847, 0.7575], ["Ba", 0.0846, 0.7897, 0.8567], ["O", 0.2991, 0.8602, 0.8679], ["O", 0.7245, 0.6857, 0.5595], ["Ba", 0.0093, 0.5226, 0.9346], ["Ba", 0.4474, 0.7072, 0.8379], ["O", 0.8619, 0.2035, 0.949], ["O", 0.9623, 0.2512, 0.7173], ["Ba", 0.3054, 0.0779, 0.8416], ["O", 0.726, 0.8553, 0.715], ["Ba", 0.2267, 0.4712, 0.4305], ["Ba", 0.9818, 0.2224, 0.4082], ["Ba", 0.0299, 0.9877, 0.5084], ["Ba", 0.1582, 0.1912, 0.7587], ["O", 0.6262, 0.6056, 0.3669], ["Ba", 0.7899, 0.5135, 0.422], ["O", 0.7532, 0.9631, 0.9567], ["Ba", 0.1177, 0.2964, 0.5041], ["O", 0.0775, 0.2357, 0.9685], ["O", 0.3729, 0.2575, 0.5996], ["O", 0.03, 0.5429, 0.4678], ["O", 0.3306, 0.3171, 0.4717], ["O", 0.3241, 0.2757, 0.7029], ["O", 0.1193, 0.6263, 0.9891], ["Ba", 0.9186, 0.9091, 0.7741], ["Ba", 0.6588, 0.1684, 0.9243], ["Ba", 0.7505, 0.7482, 0.9311], ["Ba", 0.7684, 0.2385, 0.493], ["Ba", 0.5764, 0.9805, 0.7404], ["O", 0.3499, 0.621, 0.4608], ["O", 0.379, 0.8713, 0.9883]]}, "structure_after_r2scan": {"lattice_angstrom": [[11.106, 0.0, 0.0], [0.0, 11.106, 0.0], [0.0, 0.0, 39.198]], "sites_fractional": [["Si", 0.019, 0.0067, 0.3526], ["Ge", 0.2373, 0.2333, 0.3515], ["Si", 0.0206, 0.5176, 0.3548], ["Ge", 0.2232, 0.7366, 0.3523], ["Si", 0.5137, 0.021, 0.3573], ["Ge", 0.7256, 0.233, 0.3554], ["Si", 0.5187, 0.5112, 0.3543], ["Ge", 0.7365, 0.7333, 0.3527], ["Si", 0.1184, 0.3747, 0.3189], ["Ge", 0.3831, 0.1223, 0.3183], ["Si", 0.1147, 0.87, 0.3161], ["Ge", 0.3765, 0.6226, 0.3206], ["Si", 0.6179, 0.3724, 0.3186], ["Ge", 0.8757, 0.1228, 0.3205], ["Si", 0.615, 0.8758, 0.3213], ["Ge", 0.8805, 0.6212, 0.3187], ["Si", 0.9989, 0.2486, 0.2837], ["Ge", 0.2474, 0.9979, 0.2833], ["Si", 0.9974, 0.7459, 0.2818], ["Ge", 0.2465, 0.4993, 0.2839], ["Si", 0.5014, 0.249, 0.2826], ["Ge", 0.7438, 0.9983, 0.2847], ["Si", 0.5, 0.749, 0.2843], ["Ge", 0.7472, 0.4969, 0.2836], ["Si", 0.1223, 0.125, 0.2479], ["Ge", 0.3778, 0.375, 0.2479], ["Si", 0.1223, 0.625, 0.2479], ["Ge", 0.3778, 0.875, 0.2479], ["Si", 0.6223, 0.125, 0.2479], ["Ge", 0.8778, 0.375, 0.2479], ["Si", 0.6223, 0.625, 0.2479], ["Ge", 0.8778, 0.875, 0.2479], ["Si", 0.0027, 0.0, 0.2125], ["Ge", 0.2472, 0.25, 0.2125], ["Si", 0.0027, 0.5, 0.2125], ["Ge", 0.2472, 0.75, 0.2125], ["Si", 0.5027, 0.0, 0.2125], ["Ge", 0.7472, 0.25, 0.2125], ["Si", 0.5027, 0.5, 0.2125], ["Ge", 0.7472, 0.75, 0.2125], ["Si", 0.1223, 0.375, 0.1771], ["Ge", 0.3778, 0.125, 0.1771], ["Si", 0.1223, 0.875, 0.1771], ["Ge", 0.3778, 0.625, 0.1771], ["Si", 0.6223, 0.375, 0.1771], ["Ge", 0.8778, 0.125, 0.1771], ["Si", 0.6223, 0.875, 0.1771], ["Ge", 0.8778, 0.625, 0.1771], ["Si", 0.0027, 0.25, 0.1417], ["Ge", 0.2472, 0.0, 0.1417], ["Si", 0.0027, 0.75, 0.1417], ["Ge", 0.2472, 0.5, 0.1417], ["Si", 0.5027, 0.25, 0.1417], ["Ge", 0.7472, 0.0, 0.1417], ["Si", 0.5027, 0.75, 0.1417], ["Ge", 0.7472, 0.5, 0.1417], ["Si", 0.1223, 0.125, 0.1063], ["Ge", 0.3778, 0.375, 0.1063], ["Si", 0.1223, 0.625, 0.1063], ["Ge", 0.3778, 0.875, 0.1063], ["Si", 0.6223, 0.125, 0.1063], ["Ge", 0.8778, 0.375, 0.1063], ["Si", 0.6223, 0.625, 0.1063], ["Ge", 0.8778, 0.875, 0.1063], ["Si", 0.0021, 0.0038, 0.0693], ["Ge", 0.2421, 0.2561, 0.0709], ["Si", 0.0042, 0.4995, 0.0716], ["Ge", 0.2487, 0.7473, 0.0706], ["Si", 0.4986, 0.0042, 0.0714], ["Ge", 0.7521, 0.2454, 0.07], ["Si", 0.5025, 0.5007, 0.0703], ["Ge", 0.7463, 0.7492, 0.0712], ["Si", 0.0979, 0.3573, 0.036], ["Ge", 0.3731, 0.1309, 0.0356], ["Si", 0.1209, 0.8729, 0.0355], ["Ge", 0.376, 0.6202, 0.0335], ["Si", 0.6238, 0.3721, 0.0358], ["Ge", 0.8852, 0.1301, 0.0307], ["Si", 0.6154, 0.8723, 0.0379], ["Ge", 0.8796, 0.6276, 0.0364], ["Si", 0.9388, 0.2536, 0.9812], ["Ge", 0.2654, 0.982, 0.0008], ["Si", 0.0203, 0.7304, 0.0006], ["Ge", 0.2158, 0.499, 0.003], ["Si", 0.5213, 0.2284, 0.0016], ["Ge", 0.7284, 0.0033, 0.0015], ["Si", 0.481, 0.7754, 0.0017], ["Ge", 0.7685, 0.484, 0.0009], ["Ba", 0.2238, 0.0076, 0.4179], ["O", 0.016, 0.5498, 0.689], ["Ba", 0.2309, 0.4551, 0.5874], ["Ba", 0.9387, 0.7667, 0.5906], ["Ba", 0.5582, 0.3152, 0.8377], ["O", 0.7846, 0.2283, 0.6514], ["Ba", 0.4915, 0.2438, 0.4284], ["Ba", 0.1335, 0.3417, 0.6719], ["Ba", 0.2417, 0.6762, 0.5111], ["O", 0.0787, 0.6357, 0.561], ["O", 0.4833, 0.2788, 0.9641], ["O", 0.0995, 0.2469, 0.6141], ["O", 0.4505, 0.9882, 0.3931], ["O", 0.4932, 0.819, 0.5411], ["Ba", 0.0376, 0.743, 0.4364], ["O", 0.9654, 0.78, 0.9654], ["Ba", 0.9055, 0.5483, 0.5196], ["O", 0.9169, 0.9699, 0.5643], ["O", 0.7784, 0.7513, 0.3955], ["O", 0.9178, 0.3234, 0.5345], ["O", 0.1249, 0.6137, 0.3666], ["O", 0.1275, 0.1077, 0.3582], ["O", 0.9313, 0.6276, 0.8906], ["O", 0.2545, 0.1436, 0.5311], ["O", 0.7442, 0.195, 0.8306], ["O", 0.1557, 0.6468, 0.8144], ["Ba", 0.5338, 0.6713, 0.5821], ["O", 0.3106, 0.4952, 0.6462], ["Ba", 0.0524, 0.5335, 0.7622], ["O", 0.4835, 0.4598, 0.3913], ["O", 0.5025, 0.0953, 0.8825], ["Ba", 0.727, 0.8856, 0.5241], ["O", 0.8832, 0.9039, 0.8426], ["Ba", 0.9739, 0.1417, 0.843], ["O", 0.595, 0.8335, 0.4635], ["Ba", 0.9962, 0.0038, 0.949], ["Ba", 0.2642, 0.2334, 0.9354], ["O", 0.7211, 0.5266, 0.9598], ["Ba", 0.8135, 0.4093, 0.6847], ["Ba", 0.2512, 0.1039, 0.5911], ["Ba", 0.4325, 0.9004, 0.9189], ["O", 0.965, 0.4668, 0.3897], ["O", 0.5802, 0.1417, 0.4884], ["Ba", 0.42, 0.3936, 0.7462], ["O", 0.1278, 0.0102, 0.8001], ["Ba", 0.641, 0.624, 0.7589], ["O", 0.2828, 0.5836, 0.7406], ["O", 0.1688, 0.2234, 0.8748], ["O", 0.0383, 0.3167, 0.7976], ["Ba", 0.4771, 0.7539, 0.4129], ["O", 0.8974, 0.3935, 0.9877], ["O", 0.6114, 0.7804, 0.8795], ["Ba", 0.899, 0.1977, 0.5887], ["Ba", 0.8808, 0.0848, 0.6879], ["Ba", 0.4604, 0.3251, 0.6524], ["O", 0.2006, 0.884, 0.4717], ["Ba", 0.222, 0.6577, 0.6851], ["O", 0.0888, 0.8193, 0.7278], ["Ba", 0.4865, 0.5113, 0.9582], ["O", 0.2567, 0.4607, 0.96], ["O", 0.538, 0.7313, 0.9659], ["O", 0.3548, 0.2798, 0.8023], ["O", 0.7172, 0.4601, 0.4742], ["O", 0.6569, 0.4071, 0.7323], ["Ba", 0.7901, 0.6565, 0.8417], ["Ba", 0.6578, 0.9726, 0.8401], ["Ba", 0.4257, 0.9604, 0.4957], ["O", 0.6159, 0.1209, 0.9922], ["O", 0.25, 0.7943, 0.393], ["Ba", 0.4462, 0.2901, 0.5271], ["O", 0.2286, 0.0163, 0.958], ["Ba", 0.8085, 0.2677, 0.7692], ["O", 0.5998, 0.5301, 0.8231], ["O", 0.8934, 0.8607, 0.476], ["O", 0.758, 0.2776, 0.3979], ["Ba", 0.5563, 0.6158, 0.4949], ["O", 0.2603, 0.2559, 0.3952], ["O", 0.8626, 0.6651, 0.7692], ["O", 0.0023, 0.1748, 0.4626], ["O", 0.4084, 0.5319, 0.5467], ["O", 0.9838, 0.9685, 0.3909], ["O", 0.6239, 0.1122, 0.3679], ["Ba", 0.2523, 0.7919, 0.7729], ["Ba", 0.7584, 0.9443, 0.431], ["Ba", 0.8956, 0.7349, 0.705], ["O", 0.5244, 0.8427, 0.792], ["Ba", 0.1965, 0.403, 0.8346], ["O", 0.7878, 0.0503, 0.7469], ["Ba", 0.0841, 0.7804, 0.8612], ["O", 0.3007, 0.8535, 0.8709], ["O", 0.7557, 0.6932, 0.5598], ["Ba", 0.0101, 0.5078, 0.9363], ["Ba", 0.4505, 0.7029, 0.8397], ["O", 0.8579, 0.1991, 0.9504], ["O", 0.9673, 0.2591, 0.7164], ["Ba", 0.3075, 0.0712, 0.8424], ["O", 0.6755, 0.7834, 0.7118], ["Ba", 0.261, 0.4851, 0.4278], ["Ba", 0.9917, 0.24, 0.4044], ["Ba", 0.0459, 0.9989, 0.5064], ["Ba", 0.1611, 0.1811, 0.757], ["O", 0.6193, 0.6181, 0.3623], ["Ba", 0.7495, 0.509, 0.414], ["O", 0.7488, 0.9614, 0.958], ["Ba", 0.1319, 0.3097, 0.4988], ["O", 0.0733, 0.2384, 0.9672], ["O", 0.392, 0.2662, 0.597], ["O", 0.0891, 0.5532, 0.4747], ["O", 0.346, 0.3288, 0.4689], ["O", 0.3175, 0.2599, 0.7043], ["O", 0.1158, 0.624, 0.9897], ["Ba", 0.9346, 0.899, 0.7783], ["Ba", 0.6562, 0.1631, 0.9269], ["Ba", 0.7514, 0.7428, 0.9331], ["Ba", 0.7854, 0.2509, 0.4867], ["Ba", 0.588, 0.9541, 0.738], ["O", 0.3831, 0.6351, 0.458], ["O", 0.3787, 0.8718, 0.9897]]}, "definitions": "The barrier for holes is the channel's valence edge less the insulator's, and that for electrons is the insulator's conduction edge less the channel's. By our own rule, the glass's valence edge passes over one filled level for every 20 anions, which in oxides usually puts it 0.2 to 0.7 eV under the highest, and with nitrogen can put it further. Its conduction edge passes over up to as many empty levels that are spread over fewer than ten atoms.", "run_times": ["r²SCAN and HSE06 on the channel's crystal in our DFT code (8 atoms): 40 s on 16 vCPUs (AMD EPYC).", "melt, quench and vibrations of the glass with PET-MAD, 6 runs (88 atoms): 935 to 1,506 s each on 4 vCPUs (AMD EPYC).", "r²SCAN relaxation of the glass in our DFT code, 6 runs (88 atoms): 201 to 2,735 s each on 16 vCPUs (AMD EPYC, Intel Xeon).", "levels of the glass in our DFT code, once with HSE06 and twice with dielectric-dependent PBE0, 6 runs (88 atoms): 299 to 526 s each on 16 vCPUs (AMD EPYC, Intel Xeon).", "melt and quench of the insulator on the channel with PET-MAD, 10 runs (206 atoms): 515 to 1,121 s each on 16 vCPUs (AMD EPYC, Intel Xeon).", "r²SCAN relaxation of the stack in our DFT code, 10 runs (206 atoms): 243 to 669 s each on 16 vCPUs (AMD EPYC, Intel Xeon)."]}